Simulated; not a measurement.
{"material": "NiSb₂ on diamond(110)", "family": "contacts to diamond", "design": {"semiconductor": "diamond", "face": "(110)", "contact": "NiSb2", "termination": null}, "name": "NiSb₂ on diamond(110)", "semiconductor": "diamond", "semiconductor_face": "(110)", "contact": "NiSb2", "contact_structure": "relaxed from COD 9012553", "contact_space_group": "Pnnm", "spin": "none, so any magnetic order is left out", "terminating_element": null, "segregated_element": null, "method": "Periodic cells of alternating semiconductor and contact, each with two interfaces and its own orientation of the contact, which takes the strain. The learned potential PET-MAD chose each cell's endings and arrangement. Our DFT code then relaxed all but the semiconductor's middle in r²SCAN (PAW, 480 eV). A barrier joins r²SCAN's Fermi level to the bulk's HSE06 band edges through the electrostatic potential in that middle, with spin–orbit coupling in the valence edge. It and the interface energy are means of the cell's two interfaces. The interface energy is against the bulk semiconductor and the strained contact, whose strain energy is the learned potential's, at the chemical potentials given, which are in the middle of any range that is left free, and against the pure element for any added atoms. That with no reservoir has each cell at the potentials that favour it least, of those that the two crystals allow. A relaxation has settled once its forces are under 0.12 eV/Å and the next step promises under 0.03 eV, or once they are under 0.35 eV/Å and two steps have gained under 0.03 eV.", "check_against_measurements": {"summary": "This method failed its comparison with measurements on such contacts. Against published hole barriers of 38 contacts on bare or terminated diamond, it was 0.62 eV off (root mean square), and 0.31 eV too high on average. The difference between two contacts or terminations was 0.66 eV off, which ties with the 0.67 eV of predicting none. Compounds and interface energies are unchecked. That comparison came before terminated faces were made to keep their order, and a rerun of most of those cases was no better. The calculated gap is 5.30 eV, against a measured 5.47 (as quoted by Baumann and Nemanich, Journal of Applied Physics 83, 2072, 1998). So these values are this method's, and aren't known to be a real contact's.", "properties": {}}, "notes": ["with one cell, the barrier is that of the arrangement found, and another search could give a different one", "every interface is clean and at 0 K; the search lets the outer 3 to 4 Å of each crystal mix, which for a reactive metal can take up most or all of the contact, as that may be only 11 Å thick", "the search is short and can miss the lowest arrangement, and the barriers have no image lowering or band bending", "the k-mesh is shifted to leave out the zone's centre, so states at a band's very edge aren't sampled; a negative barrier means that the Fermi level lies in the band, and its size is rough", "VASP supplied the band edges' small steps from the k-mesh to the true extrema, and the spin–orbit shift"], "electron_barrier_eV": 4.01, "hole_barrier_eV": 1.28, "hse06_band_gap_eV": 5.3, "interface_energy_J_per_m2": 4.28, "interface_energy_with_no_reservoir_J_per_m2": 4.41, "values_are": "means over the cells", "cells_without_a_result": 0, "barrier_standard_error_eV": 0.14, "barrier_standard_error_is": "from the 0.14 eV by which such a contact's cells usually scatter", "chemical_potentials_against_the_elements_eV": {"C": 0.0, "Ni": -0.29, "Sb": -0.15}, "cells": [{"contact_face": "(011)", "contact_strains_percent": [-3.0, -3.8], "area_angstrom2": 35.9, "formula": "C96Ni6Sb16", "electron_barrier_eV": 4.01, "hole_barrier_eV": 1.28, "interface_energy_J_per_m2": 4.28, "k_mesh": [6, 4, 1], "largest_force_eV_per_angstrom": 0.307, "relaxation_settled": true, "thickest_mixed_layer_angstrom": 0.0, "contact_atoms": 22, "contact_atoms_over_3.6_angstrom_from_the_semiconductors": 14, "structure_from_the_learned_potential": {"lattice_angstrom": [[5.035, 0.0, 0.0], [0.0, 7.121, 0.0], [-2.517, -3.257, 28.128]], "species": ["Ni", "Ni", "Sb", "Sb", "Sb", "Sb", "C", "C", "C", "C", "C", "C", "C", "C", "C", "C", "C", "C", "C", "C", "C", "C", "C", "C", "C", "C", "C", "C", "C", "C", "C", "C", "C", "C", "C", "C", "C", "C", "C", "C", "C", "C", "C", "C", "C", "C", "C", "C", "C", "C", "C", "C", "C", "C", "C", "C", "C", "C", "C", "C", "C", "C", "C", "C", "C", "C", "C", "C", "C", "C", "C", "C", "C", "C", "C", "C", "C", "C", "C", "C", "C", "C", "C", "C", "C", "C", "C", "C", "C", "C", "C", "C", "C", "C", "C", "C", "C", "C", "C", "C", "C", "C", "Sb", "Sb", "Sb", "Sb", "Ni", "Ni", "Sb", "Sb", "Sb", "Sb", "Ni", "Ni", "Sb", "Sb", "Sb", "Sb"], "cartesian_positions_angstrom": [[3.774, 4.63, -10.593], [1.258, 1.069, -10.593], [2.418, 2.932, -9.382], [2.615, 6.493, -9.38], [0.07, 4.215, -8.469], [4.959, 0.657, -8.467], [2.51, 2.564, -6.998], [2.508, 6.128, -6.992], [1.22, 1.798, -6.885], [1.214, 5.368, -6.891], [3.802, 5.364, -6.892], [3.81, 1.806, -6.887], [5.027, 6.247, -6.819], [0.0, 2.683, -6.826], [2.513, 7.123, -5.718], [2.518, 3.561, -5.722], [1.257, 0.882, -5.669], [3.774, 4.449, -5.671], [1.255, 4.447, -5.67], [3.774, 0.881, -5.663], [5.036, 0.019, -5.625], [-0.004, 3.576, -5.63], [2.515, 6.231, -4.424], [2.518, 2.67, -4.42], [3.765, 5.34, -4.403], [3.765, 1.776, -4.402], [1.267, 1.778, -4.402], [1.265, 5.34, -4.402], [-0.004, 2.662, -4.395], [-0.005, 6.229, -4.392], [0.0, 0.0, -3.147], [3.777, 4.451, -3.147], [0.0, 3.561, -3.147], [3.777, 0.89, -3.147], [2.518, 0.0, -3.147], [1.259, 4.451, -3.147], [2.518, 3.561, -3.147], [1.259, 0.89, -3.147], [1.259, 1.78, -1.888], [0.0, 6.231, -1.888], [1.259, 5.341, -1.888], [0.0, 2.67, -1.888], [3.777, 1.78, -1.888], [2.518, 6.231, -1.888], [3.777, 5.341, -1.888], [2.518, 2.67, -1.888], [2.518, 3.561, -0.629], [1.259, 0.89, -0.629], [2.518, 0.0, -0.629], [1.259, 4.451, -0.629], [0.0, 3.561, -0.629], [3.777, 0.89, -0.629], [0.0, 0.0, -0.629], [3.777, 4.451, -0.629], [3.777, 5.341, 0.629], [2.518, 2.67, 0.629], [3.777, 1.78, 0.629], [2.518, 6.231, 0.629], [1.259, 5.341, 0.629], [0.0, 2.67, 0.629], [1.259, 1.78, 0.629], [0.0, 6.231, 0.629], [0.0, 0.0, 1.888], [3.777, 4.451, 1.888], [0.0, 3.561, 1.888], [3.777, 0.89, 1.888], [2.518, 0.0, 1.888], [1.259, 4.451, 1.888], [2.518, 3.561, 1.888], [1.259, 0.89, 1.888], [1.259, 1.78, 3.147], [0.0, 6.231, 3.147], [1.259, 5.341, 3.147], [0.0, 2.67, 3.147], [3.777, 1.78, 3.147], [2.518, 6.231, 3.147], [3.777, 5.341, 3.147], [2.518, 2.67, 3.147], [-0.004, 3.558, 4.393], [-0.0, 0.001, 4.39], [1.266, 0.887, 4.403], [3.77, 4.45, 4.403], [3.771, 0.888, 4.408], [1.263, 4.448, 4.405], [2.517, -0.0, 4.426], [2.517, 3.557, 4.42], [-0.003, 6.214, 5.626], [0.005, 2.657, 5.627], [1.261, 1.785, 5.667], [3.772, 5.348, 5.664], [3.781, 1.786, 5.678], [1.255, 5.343, 5.675], [2.521, 2.671, 5.722], [2.512, 6.225, 5.721], [5.027, 7.103, 6.826], [0.0, 3.544, 6.826], [1.219, 0.859, 6.888], [3.814, 4.428, 6.889], [3.803, 0.866, 6.898], [1.225, 4.428, 6.896], [2.519, 3.667, 6.995], [2.513, 0.098, 6.991], [4.963, 5.573, 8.472], [0.078, 2.011, 8.47], [2.422, 3.298, 9.383], [2.619, 6.857, 9.38], [3.777, 1.6, 10.598], [1.264, 5.162, 10.6], [4.908, 3.476, 11.906], [0.128, 7.036, 11.908], [2.394, 1.41, 12.792], [2.643, 4.97, 12.795], [3.775, 6.828, 14.065], [1.261, 3.268, 14.066], [4.913, 1.563, 15.333], [0.12, 5.123, 15.335], [2.385, 6.617, 16.22], [2.648, 3.055, 16.223]]}, "structure_relaxed_in_r2scan": {"lattice_angstrom": [[5.035, 0.0, 0.0], [0.0, 7.121, 0.0], [-2.512, -3.123, 28.209]], "species": ["Ni", "Ni", "Sb", "Sb", "Sb", "Sb", "C", "C", "C", "C", "C", "C", "C", "C", "C", "C", "C", "C", "C", "C", "C", "C", "C", "C", "C", "C", "C", "C", "C", "C", "C", "C", "C", "C", "C", "C", "C", "C", "C", "C", "C", "C", "C", "C", "C", "C", "C", "C", "C", "C", "C", "C", "C", "C", "C", "C", "C", "C", "C", "C", "C", "C", "C", "C", "C", "C", "C", "C", "C", "C", "C", "C", "C", "C", "C", "C", "C", "C", "C", "C", "C", "C", "C", "C", "C", "C", "C", "C", "C", "C", "C", "C", "C", "C", "C", "C", "C", "C", "C", "C", "C", "C", "Sb", "Sb", "Sb", "Sb", "Ni", "Ni", "Sb", "Sb", "Sb", "Sb", "Ni", "Ni", "Sb", "Sb", "Sb", "Sb"], "cartesian_positions_angstrom": [[3.744, 4.579, -10.622], [1.284, 1.018, -10.622], [2.362, 2.934, -9.417], [2.667, 6.495, -9.419], [0.052, 4.216, -8.446], [4.979, 0.654, -8.444], [2.515, 2.556, -6.995], [2.528, 6.121, -6.998], [1.224, 1.806, -6.895], [1.227, 5.367, -6.907], [3.817, 5.371, -6.895], [3.817, 1.808, -6.9], [5.039, 6.254, -6.835], [0.005, 2.696, -6.836], [2.519, 7.126, -5.728], [2.519, 3.567, -5.729], [1.26, 0.89, -5.671], [3.779, 4.453, -5.672], [1.26, 4.451, -5.67], [3.78, 0.889, -5.669], [5.038, 0.019, -5.628], [0.001, 3.58, -5.629], [2.515, 6.23, -4.424], [2.516, 2.67, -4.43], [3.768, 5.345, -4.4], [3.767, 1.777, -4.404], [1.264, 1.784, -4.404], [1.262, 5.342, -4.406], [-0.003, 2.668, -4.396], [-0.0, 6.228, -4.397], [0.0, 0.0, -3.147], [3.777, 4.451, -3.147], [0.0, 3.561, -3.147], [3.777, 0.89, -3.147], [2.518, 0.0, -3.147], [1.259, 4.451, -3.147], [2.518, 3.561, -3.147], [1.259, 0.89, -3.147], [1.259, 1.78, -1.888], [0.0, 6.231, -1.888], [1.259, 5.341, -1.888], [0.0, 2.67, -1.888], [3.777, 1.78, -1.888], [2.518, 6.231, -1.888], [3.777, 5.341, -1.888], [2.518, 2.67, -1.888], [2.518, 3.561, -0.629], [1.259, 0.89, -0.629], [2.518, 0.0, -0.629], [1.259, 4.451, -0.629], [0.0, 3.561, -0.629], [3.777, 0.89, -0.629], [0.0, 0.0, -0.629], [3.777, 4.451, -0.629], [3.777, 5.341, 0.629], [2.518, 2.67, 0.629], [3.777, 1.78, 0.629], [2.518, 6.231, 0.629], [1.259, 5.341, 0.629], [0.0, 2.67, 0.629], [1.259, 1.78, 0.629], [0.0, 6.231, 0.629], [0.0, 0.0, 1.888], [3.777, 4.451, 1.888], [0.0, 3.561, 1.888], [3.777, 0.89, 1.888], [2.518, 0.0, 1.888], [1.259, 4.451, 1.888], [2.518, 3.561, 1.888], [1.259, 0.89, 1.888], [1.259, 1.78, 3.147], [0.0, 6.231, 3.147], [1.259, 5.341, 3.147], [0.0, 2.67, 3.147], [3.777, 1.78, 3.147], [2.518, 6.231, 3.147], [3.777, 5.341, 3.147], [2.518, 2.67, 3.147], [-0.001, 3.562, 4.393], [-0.003, 0.001, 4.394], [1.264, 0.887, 4.405], [3.77, 4.451, 4.409], [3.769, 0.891, 4.405], [1.265, 4.446, 4.404], [2.52, 0.002, 4.424], [2.518, 3.563, 4.426], [0.004, 6.214, 5.626], [0.001, 2.651, 5.629], [1.26, 1.779, 5.668], [3.78, 5.348, 5.671], [3.776, 1.784, 5.673], [1.259, 5.342, 5.672], [2.517, 2.666, 5.725], [2.515, 6.229, 5.725], [5.038, 7.098, 6.832], [0.001, 3.539, 6.833], [1.224, 0.864, 6.904], [3.817, 4.432, 6.907], [3.819, 0.863, 6.893], [1.226, 4.422, 6.894], [2.519, 3.671, 6.994], [2.528, 0.115, 6.994], [4.988, 5.581, 8.446], [0.056, 2.018, 8.445], [2.37, 3.301, 9.417], [2.674, 6.862, 9.417], [3.751, 1.653, 10.623], [1.292, 5.214, 10.623], [4.906, 3.526, 11.938], [0.136, 7.086, 11.939], [2.406, 1.477, 12.828], [2.635, 5.037, 12.828], [3.78, 6.894, 14.105], [1.261, 3.334, 14.105], [4.924, 1.63, 15.383], [0.116, 5.19, 15.383], [2.387, 6.702, 16.271], [2.653, 3.141, 16.272]]}}], "notes_on_the_results": {"notes": ["the search could add or remove atoms at the chemical potentials given, as if from a reservoir, and the interface energy includes what that gained; had the two crystals been their only source, with pure elements left over, the same cells would give 4.41 J/m², or less if those elements reacted in turn"]}, "run_times": ["structure search with the learned potential PET-MAD, 2 runs (118 to 167 atoms): 869 to 952 s each on 16 vCPUs (AMD EPYC).", "r²SCAN relaxation in our DFT code (118 atoms): 77 s on 16 vCPUs (AMD EPYC).", "r²SCAN single point in our DFT code (118 atoms): 106 s on 16 vCPUs (AMD EPYC)."]}